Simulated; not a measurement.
{"material": "Ti₃Cu₄ on AlSb(110)", "family": "metallic compounds on III–V and II–VI semiconductors", "design": {"semiconductor": "AlSb", "face": "(110)", "contact": "Ti3Cu4"}, "name": "Ti₃Cu₄ on AlSb(110)", "semiconductor": "AlSb", "semiconductor_face": "(110)", "contact": "Ti3Cu4", "contact_structure": "relaxed from COD 1525233", "contact_space_group": "I4/mmm", "spin": "none, so any magnetic order is left out", "terminating_element": null, "segregated_element": null, "method": "Periodic cells of alternating semiconductor and contact, each with two interfaces and its own orientation of the contact, which takes the strain. The learned potential PET-MAD chose each cell's endings and arrangement. Our DFT code then relaxed all but the semiconductor's middle in r²SCAN (PAW, 480 eV). A barrier joins r²SCAN's Fermi level to the bulk's HSE06 band edges through the electrostatic potential in that middle, with spin–orbit coupling in the valence edge. It and the interface energy are means of the cell's two interfaces. The interface energy is against the bulk semiconductor and the strained contact, whose strain energy is the learned potential's, at the chemical potentials given, which are in the middle of any range that is left free, and against the pure element for any added atoms. That with no reservoir has each cell at the potentials that favour it least, of those that the two crystals allow. A relaxation has settled once its forces are under 0.12 eV/Å and the next step promises under 0.03 eV, or once they are under 0.35 eV/Å and two steps have gained under 0.03 eV.", "check_against_measurements": {"summary": "This method failed its comparison with measurements on such contacts. Against 47 published barriers of cleanly laid contacts on III–V crystals, nearly all pure metals and two on an antimony-covered face, it was 0.30 eV off (root mean square), and 0.19 eV too low on average. The difference between two contacts on one crystal was 0.22 eV off, which is worse than the 0.17 eV of predicting none, though the difference between two semiconductors under one metal did beat that. These compounds, the ordered alloys and interface energies are unchecked. So these values are this method's, and aren't known to be a real contact's.", "properties": {}}, "notes": ["every interface is clean and at 0 K; the search lets the outer 3 to 4 Å of each crystal mix, which for a reactive metal can take up most or all of the contact, as that may be only 11 Å thick", "the search is short and can miss the lowest arrangement, and the barriers have no image lowering or band bending", "the k-mesh is shifted to leave out the zone's centre, so states at a band's very edge aren't sampled; a negative barrier means that the Fermi level lies in the band, and its size is rough", "VASP supplied the band edges' small steps from the k-mesh to the true extrema, and the spin–orbit shift"], "electron_barrier_eV": 0.73, "hole_barrier_eV": 0.84, "hse06_band_gap_eV": 1.57, "interface_energy_J_per_m2": 0.32, "interface_energy_with_no_reservoir_J_per_m2": 0.63, "values_are": "means over the cells", "cells_without_a_result": 0, "barrier_standard_error_eV": 0.22, "barrier_standard_error_is": "from these cells' scatter", "chemical_potentials_against_the_elements_eV": {"Al": -0.27, "Sb": -0.27, "Ti": -0.16, "Cu": -0.12}, "cells": [{"contact_face": "(001)", "contact_strains_percent": [5.1, -0.9], "area_angstrom2": 81.0, "formula": "Al37Cu32Sb39Ti40", "electron_barrier_eV": 0.95, "hole_barrier_eV": 0.62, "interface_energy_J_per_m2": 0.37, "k_mesh": [4, 2, 1], "largest_force_eV_per_angstrom": 0.094, "relaxation_settled": true, "thickest_mixed_layer_angstrom": 0.0, "contact_atoms": 72, "contact_atoms_over_3.6_angstrom_from_the_semiconductors": 47, "structure_from_the_learned_potential": {"lattice_angstrom": [[0.0, 6.18, 0.0], [-13.11, 0.0, 0.0], [-6.573, 0.054, 39.82]], "species": ["Cu", "Cu", "Cu", "Cu", "Cu", "Cu", "Cu", "Cu", "Ti", "Ti", "Ti", "Ti", "Ti", "Ti", "Ti", "Ti", "Ti", "Ti", "Ti", "Ti", "Ti", "Ti", "Ti", "Ti", "Sb", "Sb", "Al", "Sb", "Al", "Al", "Sb", "Sb", "Al", "Sb", "Sb", "Sb", "Al", "Al", "Sb", "Al", "Al", "Al", "Sb", "Sb", "Al", "Al", "Al", "Sb", "Sb", "Sb", "Al", "Al", "Al", "Sb", "Sb", "Sb", "Al", "Al", "Al", "Sb", "Sb", "Sb", "Al", "Al", "Al", "Sb", "Sb", "Sb", "Al", "Al", "Al", "Sb", "Sb", "Sb", "Al", "Al", "Al", "Sb", "Sb", "Sb", "Sb", "Sb", "Al", "Al", "Al", "Sb", "Al", "Al", "Sb", "Sb", "Sb", "Al", "Sb", "Sb", "Al", "Al", "Al", "Sb", "Sb", "Al", "Ti", "Ti", "Ti", "Ti", "Ti", "Ti", "Ti", "Ti", "Ti", "Ti", "Ti", "Ti", "Ti", "Ti", "Ti", "Ti", "Cu", "Cu", "Cu", "Cu", "Cu", "Cu", "Cu", "Cu", "Cu", "Cu", "Cu", "Cu", "Cu", "Cu", "Cu", "Cu", "Ti", "Ti", "Ti", "Ti", "Ti", "Ti", "Ti", "Ti", "Cu", "Cu", "Cu", "Cu", "Cu", "Cu", "Cu", "Cu"], "cartesian_positions_angstrom": [[-1.585, 0.596, -17.31], [-11.512, 0.596, -17.31], [-1.583, 3.677, -17.308], [-11.514, 3.678, -17.308], [-8.11, 0.62, -17.301], [-4.988, 0.62, -17.301], [-8.11, 3.704, -17.299], [-4.986, 3.703, -17.299], [-3.284, 5.238, -16.032], [-9.839, 2.145, -16.035], [-3.26, 2.144, -16.034], [-9.812, 5.238, -16.032], [0.007, 5.211, -15.883], [-6.549, 2.176, -15.818], [0.007, 2.114, -15.802], [-6.548, 5.268, -15.776], [-11.338, 3.727, -14.226], [-1.761, 3.726, -14.223], [-11.339, 0.48, -14.222], [-1.762, 0.478, -14.219], [-4.698, 3.709, -14.198], [-8.401, 3.707, -14.196], [-4.721, 0.661, -14.187], [-8.382, 0.662, -14.183], [-6.551, 5.277, -12.799], [0.005, 2.098, -12.779], [0.011, 5.216, -12.522], [-6.547, 2.203, -12.479], [-9.953, 5.252, -12.271], [-3.152, 5.248, -12.27], [-3.117, 2.1, -12.179], [-9.992, 2.106, -12.178], [-6.551, 3.284, -9.925], [0.007, 4.486, -9.861], [-4.281, 4.758, -9.782], [-8.817, 4.759, -9.784], [-2.268, 3.044, -9.693], [-10.831, 3.046, -9.685], [-6.554, 1.648, -7.734], [-0.001, 6.078, -7.702], [-4.404, 0.068, -7.598], [-8.705, 0.068, -7.599], [-10.95, 1.46, -7.59], [-2.158, 1.462, -7.592], [-10.925, 3.09, -5.463], [-6.555, 3.09, -5.463], [-2.185, 3.09, -5.463], [-13.11, 4.635, -5.463], [-8.74, 4.635, -5.463], [-4.37, 4.635, -5.463], [-8.74, 0.0, -3.278], [-4.37, 0.0, -3.278], [-13.11, 0.0, -3.278], [-10.925, 1.545, -3.278], [-6.555, 1.545, -3.278], [-2.185, 1.545, -3.278], [-6.555, 3.09, -1.092], [-2.185, 3.09, -1.092], [-10.925, 3.09, -1.092], [-8.74, 4.635, -1.092], [-4.37, 4.635, -1.092], [0.0, 4.635, -1.092], [-4.37, 0.0, 1.092], [-13.11, 0.0, 1.092], [-8.74, 0.0, 1.092], [-6.555, 1.545, 1.092], [-2.185, 1.545, 1.092], [-10.925, 1.545, 1.092], [-2.185, 3.09, 3.278], [-10.925, 3.09, 3.278], [-6.555, 3.09, 3.278], [-4.37, 4.635, 3.278], [0.0, 4.635, 3.278], [-8.74, 4.635, 3.278], [-13.11, 0.0, 5.463], [-8.74, 0.0, 5.463], [-4.37, 0.0, 5.463], [-2.185, 1.545, 5.463], [-10.925, 1.545, 5.463], [-6.555, 1.545, 5.463], [-4.388, 4.541, 7.574], [-8.729, 4.542, 7.576], [-10.978, 3.148, 7.612], [-2.142, 3.148, 7.614], [-6.56, 3.001, 7.682], [-0.003, 4.752, 7.759], [-4.301, 6.15, 9.642], [-8.816, 6.15, 9.646], [-10.835, 1.667, 9.811], [-2.282, 1.667, 9.814], [-6.557, 1.397, 9.825], [-0.004, 0.204, 9.981], [-3.747, 5.215, 12.163], [-9.375, 5.213, 12.165], [-9.59, 2.201, 12.254], [-3.54, 2.199, 12.253], [-6.561, 2.126, 12.485], [-0.003, 5.337, 12.548], [-0.003, 2.258, 12.824], [-6.562, 5.277, 12.881], [-1.923, 3.809, 14.133], [-11.204, 3.807, 14.141], [-1.92, 0.67, 14.149], [-11.203, 0.67, 14.154], [-8.19, 3.6, 14.234], [-4.934, 3.601, 14.235], [-8.242, 0.706, 14.256], [-4.88, 0.703, 14.258], [-0.009, 5.322, 15.739], [-0.007, 2.234, 15.747], [-6.561, 5.262, 15.869], [-6.562, 2.168, 16.007], [-3.332, 5.288, 16.024], [-9.791, 5.287, 16.025], [-3.296, 2.208, 16.028], [-9.827, 2.208, 16.031], [-11.549, 0.658, 17.256], [-1.576, 0.659, 17.257], [-1.571, 3.774, 17.259], [-11.554, 3.776, 17.259], [-4.964, 3.747, 17.362], [-4.953, 0.634, 17.361], [-8.171, 0.634, 17.362], [-8.159, 3.746, 17.363], [-3.259, 2.206, 18.584], [-0.008, 2.208, 18.516], [-9.87, 2.206, 18.585], [-6.563, 2.192, 18.627], [-3.254, 5.29, 18.584], [-0.009, 5.303, 18.521], [-9.874, 5.29, 18.584], [-6.563, 5.291, 18.596], [-4.914, 0.656, 19.934], [-1.624, 0.66, 19.894], [-11.506, 0.66, 19.895], [-8.216, 0.656, 19.934], [-4.918, 3.749, 19.933], [-1.622, 3.75, 19.895], [-11.508, 3.75, 19.896], [-8.212, 3.749, 19.934], [-3.254, 2.205, 21.237], [-0.01, 2.211, 21.254], [-9.875, 2.204, 21.237], [-6.564, 2.195, 21.272], [-3.256, 5.293, 21.235], [-0.009, 5.301, 21.257], [-9.874, 5.293, 21.236], [-6.565, 5.288, 21.258]]}, "structure_relaxed_in_r2scan": {"lattice_angstrom": [[0.0, 6.18, 0.0], [-13.11, 0.0, 0.0], [-6.566, 0.112, 39.773]], "species": ["Cu", "Cu", "Cu", "Cu", "Cu", "Cu", "Cu", "Cu", "Ti", "Ti", "Ti", "Ti", "Ti", "Ti", "Ti", "Ti", "Ti", "Ti", "Ti", "Ti", "Ti", "Ti", "Ti", "Ti", "Sb", "Sb", "Al", "Sb", "Al", "Al", "Sb", "Sb", "Al", "Sb", "Sb", "Sb", "Al", "Al", "Sb", "Al", "Al", "Al", "Sb", "Sb", "Al", "Al", "Al", "Sb", "Sb", "Sb", "Al", "Al", "Al", "Sb", "Sb", "Sb", "Al", "Al", "Al", "Sb", "Sb", "Sb", "Al", "Al", "Al", "Sb", "Sb", "Sb", "Al", "Al", "Al", "Sb", "Sb", "Sb", "Al", "Al", "Al", "Sb", "Sb", "Sb", "Sb", "Sb", "Al", "Al", "Al", "Sb", "Al", "Al", "Sb", "Sb", "Sb", "Al", "Sb", "Sb", "Al", "Al", "Al", "Sb", "Sb", "Al", "Ti", "Ti", "Ti", "Ti", "Ti", "Ti", "Ti", "Ti", "Ti", "Ti", "Ti", "Ti", "Ti", "Ti", "Ti", "Ti", "Cu", "Cu", "Cu", "Cu", "Cu", "Cu", "Cu", "Cu", "Cu", "Cu", "Cu", "Cu", "Cu", "Cu", "Cu", "Cu", "Ti", "Ti", "Ti", "Ti", "Ti", "Ti", "Ti", "Ti", "Cu", "Cu", "Cu", "Cu", "Cu", "Cu", "Cu", "Cu"], "cartesian_positions_angstrom": [[-1.64, 0.563, -17.321], [-11.46, 0.564, -17.322], [-1.645, 3.662, -17.326], [-11.455, 3.661, -17.326], [-8.174, 0.567, -17.257], [-4.925, 0.568, -17.256], [-8.179, 3.687, -17.256], [-4.921, 3.686, -17.255], [-3.236, 5.211, -15.895], [-9.873, 2.12, -15.939], [-3.226, 2.12, -15.937], [-9.864, 5.21, -15.897], [0.006, 5.182, -16.016], [-6.55, 2.138, -15.887], [0.005, 2.105, -15.96], [-6.55, 5.232, -15.795], [-11.578, 3.71, -14.197], [-1.52, 3.711, -14.197], [-11.573, 0.474, -14.227], [-1.524, 0.474, -14.227], [-4.747, 3.622, -14.208], [-8.354, 3.622, -14.208], [-4.774, 0.663, -14.198], [-8.327, 0.663, -14.199], [-6.551, 5.228, -12.804], [0.007, 2.001, -12.22], [0.005, 5.226, -12.279], [-6.551, 2.152, -12.402], [-9.996, 5.23, -12.399], [-3.105, 5.231, -12.402], [-3.033, 2.074, -12.272], [-10.067, 2.073, -12.27], [-6.552, 3.304, -9.876], [0.002, 4.522, -9.703], [-4.245, 4.765, -9.858], [-8.86, 4.763, -9.856], [-2.251, 3.026, -9.723], [-10.856, 3.026, -9.722], [-6.554, 1.624, -7.725], [0.001, 6.165, -7.628], [-4.389, 0.033, -7.634], [-8.718, 0.033, -7.634], [-10.925, 1.486, -7.592], [-2.183, 1.486, -7.592], [-10.925, 3.09, -5.463], [-6.555, 3.09, -5.463], [-2.185, 3.09, -5.463], [-13.11, 4.635, -5.463], [-8.74, 4.635, -5.463], [-4.37, 4.635, -5.463], [-8.74, 0.0, -3.278], [-4.37, 0.0, -3.278], [-13.11, 0.0, -3.278], [-10.925, 1.545, -3.278], [-6.555, 1.545, -3.278], [-2.185, 1.545, -3.278], [-6.555, 3.09, -1.092], [-2.185, 3.09, -1.092], [-10.925, 3.09, -1.092], [-8.74, 4.635, -1.092], [-4.37, 4.635, -1.092], [0.0, 4.635, -1.092], [-4.37, 0.0, 1.092], [-13.11, 0.0, 1.092], [-8.74, 0.0, 1.092], [-6.555, 1.545, 1.092], [-2.185, 1.545, 1.092], [-10.925, 1.545, 1.092], [-2.185, 3.09, 3.278], [-10.925, 3.09, 3.278], [-6.555, 3.09, 3.278], [-4.37, 4.635, 3.278], [0.0, 4.635, 3.278], [-8.74, 4.635, 3.278], [-13.11, 0.0, 5.463], [-8.74, 0.0, 5.463], [-4.37, 0.0, 5.463], [-2.185, 1.545, 5.463], [-10.925, 1.545, 5.463], [-6.555, 1.545, 5.463], [-4.388, 4.562, 7.598], [-8.726, 4.561, 7.598], [-10.952, 3.138, 7.621], [-2.162, 3.138, 7.622], [-6.557, 3.01, 7.668], [-0.002, 4.735, 7.731], [-4.253, 6.122, 9.714], [-8.863, 6.122, 9.713], [-10.812, 1.716, 9.858], [-2.304, 1.716, 9.86], [-6.558, 1.351, 9.779], [-0.003, 0.241, 9.89], [-3.698, 5.272, 12.291], [-9.422, 5.272, 12.29], [-9.627, 2.251, 12.372], [-3.492, 2.252, 12.375], [-6.56, 2.231, 12.291], [-0.005, 5.327, 12.421], [-0.005, 2.264, 12.802], [-6.56, 5.322, 12.77], [-1.827, 3.856, 14.154], [-11.293, 3.856, 14.153], [-1.835, 0.655, 14.151], [-11.284, 0.655, 14.15], [-8.037, 3.619, 14.214], [-5.084, 3.619, 14.214], [-8.06, 0.824, 14.219], [-5.062, 0.824, 14.219], [-0.005, 5.343, 15.823], [-0.005, 2.254, 15.756], [-6.561, 5.316, 15.897], [-6.561, 2.223, 16.084], [-3.327, 5.326, 15.909], [-9.794, 5.326, 15.909], [-3.312, 2.241, 15.896], [-9.809, 2.241, 15.897], [-11.495, 0.702, 17.224], [-1.626, 0.702, 17.223], [-1.624, 3.78, 17.224], [-11.497, 3.779, 17.224], [-4.913, 3.796, 17.318], [-4.91, 0.665, 17.317], [-8.212, 0.664, 17.318], [-8.208, 3.797, 17.318], [-3.249, 2.234, 18.533], [-0.006, 2.237, 18.475], [-9.872, 2.234, 18.534], [-6.561, 2.229, 18.618], [-3.23, 5.324, 18.536], [-0.005, 5.326, 18.493], [-9.892, 5.324, 18.536], [-6.561, 5.324, 18.552], [-4.892, 0.684, 19.882], [-1.616, 0.69, 19.872], [-11.506, 0.69, 19.872], [-8.23, 0.683, 19.882], [-4.892, 3.78, 19.881], [-1.617, 3.779, 19.873], [-11.504, 3.778, 19.873], [-8.229, 3.781, 19.881], [-3.242, 2.23, 21.218], [-0.006, 2.238, 21.242], [-9.879, 2.23, 21.219], [-6.562, 2.23, 21.21], [-3.243, 5.325, 21.221], [-0.005, 5.325, 21.264], [-9.88, 5.325, 21.222], [-6.561, 5.318, 21.175]]}}, {"contact_face": "(001)", "contact_strains_percent": [-0.9, -6.5], "area_angstrom2": 54.0, "formula": "Al29Cu48Sb26Ti43", "electron_barrier_eV": 0.51, "hole_barrier_eV": 1.06, "interface_energy_J_per_m2": 0.28, "rough_electron_barriers_at_the_semiconductors_upper_and_lower_faces_from_the_field_in_its_middle_eV": [0.46, 0.56], "k_mesh": [4, 4, 1], "largest_force_eV_per_angstrom": 0.1, "relaxation_settled": true, "thickest_mixed_layer_angstrom": 0.3, "contact_atoms": 91, "contact_atoms_over_3.6_angstrom_from_the_semiconductors": 67, "structure_from_the_learned_potential": {"lattice_angstrom": [[0.0, 6.18, 0.0], [-8.74, 0.0, 0.0], [-1.457, -2.908, 51.457]], "species": ["Cu", "Cu", "Cu", "Cu", "Cu", "Cu", "Cu", "Cu", "Cu", "Cu", "Cu", "Cu", "Ti", "Ti", "Ti", "Ti", "Ti", "Ti", "Al", "Al", "Al", "Al", "Sb", "Sb", "Sb", "Sb", "Al", "Al", "Al", "Sb", "Sb", "Al", "Al", "Al", "Sb", "Sb", "Al", "Al", "Sb", "Sb", "Al", "Al", "Sb", "Sb", "Al", "Al", "Sb", "Sb", "Al", "Al", "Sb", "Sb", "Al", "Al", "Sb", "Sb", "Al", "Al", "Sb", "Sb", "Al", "Sb", "Sb", "Al", "Al", "Al", "Sb", "Sb", "Ti", "Sb", "Sb", "Al", "Al", "Al", "Ti", "Ti", "Ti", "Ti", "Ti", "Ti", "Cu", "Cu", "Cu", "Cu", "Cu", "Cu", "Cu", "Cu", "Cu", "Cu", "Cu", "Cu", "Ti", "Ti", "Ti", "Ti", "Ti", "Ti", "Ti", "Ti", "Ti", "Ti", "Ti", "Ti", "Cu", "Cu", "Cu", "Cu", "Cu", "Cu", "Cu", "Cu", "Cu", "Cu", "Cu", "Cu", "Ti", "Ti", "Ti", "Ti", "Ti", "Ti", "Cu", "Cu", "Cu", "Cu", "Cu", "Cu", "Cu", "Cu", "Cu", "Cu", "Cu", "Cu", "Ti", "Ti", "Ti", "Ti", "Ti", "Ti", "Ti", "Ti", "Ti", "Ti", "Ti", "Ti"], "cartesian_positions_angstrom": [[-8.731, 0.596, -17.124], [-2.932, 0.582, -17.094], [-0.009, 3.647, -17.095], [-5.822, 3.679, -17.078], [-5.816, 0.564, -17.088], [-2.909, 3.661, -17.076], [-7.274, 2.109, -15.834], [-1.459, 2.092, -15.831], [-1.414, 5.241, -15.825], [-7.339, 5.225, -15.821], [-4.36, 5.216, -15.799], [-4.379, 2.116, -15.75], [-2.868, 3.714, -14.301], [-5.876, 3.719, -14.296], [-5.861, 0.523, -14.262], [-2.884, 0.526, -14.259], [-0.003, 3.638, -14.252], [0.0, 0.615, -14.222], [-4.373, 2.15, -12.74], [-1.407, 5.192, -12.491], [-7.342, 5.192, -12.484], [-4.37, 5.206, -12.479], [-1.635, 2.094, -12.216], [-7.106, 2.089, -12.211], [0.003, 4.841, -9.872], [-4.366, 4.54, -9.847], [-2.08, 3.124, -9.737], [-6.653, 3.124, -9.734], [-4.372, 6.14, -7.68], [-6.553, 1.517, -7.632], [-2.188, 1.518, -7.633], [-0.002, 0.034, -7.598], [-2.185, 3.09, -5.463], [-6.555, 3.09, -5.463], [-4.37, 4.635, -5.463], [0.0, 4.635, -5.463], [0.0, 0.0, -3.278], [-4.37, 0.0, -3.278], [-2.185, 1.545, -3.278], [-6.555, 1.545, -3.278], [-6.555, 3.09, -1.092], [-2.185, 3.09, -1.092], [0.0, 4.635, -1.092], [-4.37, 4.635, -1.092], [-4.37, 0.0, 1.092], [0.0, 0.0, 1.092], [-6.555, 1.545, 1.092], [-2.185, 1.545, 1.092], [-2.185, 3.09, 3.278], [-6.555, 3.09, 3.278], [-4.37, 4.635, 3.278], [0.0, 4.635, 3.278], [0.0, 0.0, 5.463], [-4.37, 0.0, 5.463], [-2.185, 1.545, 5.463], [-6.555, 1.545, 5.463], [-2.17, 3.09, 7.629], [-6.575, 3.091, 7.628], [-4.37, 4.605, 7.643], [-8.741, 4.648, 7.666], [-4.374, 0.034, 9.752], [-2.191, 1.532, 9.818], [-6.556, 1.533, 9.816], [-0.004, 6.168, 9.858], [-2.324, 3.163, 11.908], [-6.423, 3.156, 11.909], [-8.742, 4.548, 12.059], [-4.378, 4.914, 12.057], [-8.737, 2.494, 14.395], [-5.991, 2.206, 14.408], [-2.745, 2.206, 14.406], [-8.741, 5.432, 14.628], [-5.779, 5.339, 14.669], [-2.963, 5.338, 14.67], [-1.435, 0.758, 16.359], [-7.304, 0.758, 16.36], [-4.373, 0.788, 16.368], [-1.442, 3.855, 16.375], [-7.293, 3.857, 16.375], [-4.368, 3.791, 16.404], [-2.928, 5.409, 17.892], [-8.738, 5.403, 17.893], [-5.809, 5.408, 17.897], [-8.738, 2.298, 17.917], [-2.889, 2.28, 17.951], [-5.847, 2.281, 17.953], [-1.454, 3.868, 19.192], [-4.367, 3.847, 19.192], [-7.286, 3.867, 19.193], [-1.444, 0.735, 19.212], [-4.368, 0.754, 19.215], [-7.294, 0.736, 19.213], [-8.74, 5.382, 20.733], [-5.826, 5.386, 20.724], [-2.912, 5.386, 20.724], [-8.74, 2.303, 20.712], [-5.828, 2.303, 20.724], [-2.91, 2.302, 20.724], [-1.456, 3.843, 22.504], [-7.283, 3.843, 22.504], [-4.37, 3.844, 22.502], [-1.455, 0.756, 22.5], [-7.284, 0.756, 22.499], [-4.37, 0.756, 22.499], [-8.738, 5.393, 24.016], [-5.825, 5.393, 24.015], [-2.911, 5.393, 24.015], [-8.738, 2.301, 24.019], [-5.824, 2.301, 24.017], [-2.912, 2.301, 24.017], [-1.456, 3.848, 25.314], [-7.283, 3.848, 25.314], [-4.369, 3.848, 25.314], [-1.456, 0.757, 25.314], [-7.283, 0.757, 25.314], [-4.369, 0.757, 25.314], [-2.914, 2.302, 26.787], [-8.74, 2.302, 26.787], [-5.827, 2.302, 26.787], [-2.914, 5.392, 26.786], [-8.74, 5.393, 26.787], [-5.827, 5.393, 26.786], [-1.456, 3.847, 28.255], [-7.283, 3.848, 28.254], [-4.37, 3.848, 28.254], [-1.456, 0.757, 28.255], [-7.283, 0.757, 28.254], [-4.369, 0.757, 28.255], [-2.915, 2.304, 29.552], [-8.739, 2.304, 29.552], [-5.826, 2.303, 29.551], [-2.914, 5.392, 29.553], [-8.74, 5.393, 29.553], [-5.827, 5.393, 29.551], [-1.457, 3.845, 31.068], [-7.282, 3.845, 31.068], [-4.374, 3.846, 31.068], [-1.458, 0.756, 31.064], [-7.282, 0.756, 31.065], [-4.373, 0.755, 31.066], [-2.917, 2.3, 32.847], [-8.74, 2.297, 32.845], [-5.826, 2.297, 32.842], [-2.919, 5.394, 32.832], [-8.734, 5.397, 32.836], [-5.831, 5.396, 32.86]]}, "structure_relaxed_in_r2scan": {"lattice_angstrom": [[0.0, 6.18, 0.0], [-8.74, 0.0, 0.0], [-1.454, -2.91, 51.387]], "species": ["Cu", "Cu", "Cu", "Cu", "Cu", "Cu", "Cu", "Cu", "Cu", "Cu", "Cu", "Cu", "Ti", "Ti", "Ti", "Ti", "Ti", "Ti", "Al", "Al", "Al", "Al", "Sb", "Sb", "Sb", "Sb", "Al", "Al", "Al", "Sb", "Sb", "Al", "Al", "Al", "Sb", "Sb", "Al", "Al", "Sb", "Sb", "Al", "Al", "Sb", "Sb", "Al", "Al", "Sb", "Sb", "Al", "Al", "Sb", "Sb", "Al", "Al", "Sb", "Sb", "Al", "Al", "Sb", "Sb", "Al", "Sb", "Sb", "Al", "Al", "Al", "Sb", "Sb", "Ti", "Sb", "Sb", "Al", "Al", "Al", "Ti", "Ti", "Ti", "Ti", "Ti", "Ti", "Cu", "Cu", "Cu", "Cu", "Cu", "Cu", "Cu", "Cu", "Cu", "Cu", "Cu", "Cu", "Ti", "Ti", "Ti", "Ti", "Ti", "Ti", "Ti", "Ti", "Ti", "Ti", "Ti", "Ti", "Cu", "Cu", "Cu", "Cu", "Cu", "Cu", "Cu", "Cu", "Cu", "Cu", "Cu", "Cu", "Ti", "Ti", "Ti", "Ti", "Ti", "Ti", "Cu", "Cu", "Cu", "Cu", "Cu", "Cu", "Cu", "Cu", "Cu", "Cu", "Cu", "Cu", "Ti", "Ti", "Ti", "Ti", "Ti", "Ti", "Ti", "Ti", "Ti", "Ti", "Ti", "Ti"], "cartesian_positions_angstrom": [[-8.74, 0.596, -17.062], [-2.916, 0.572, -17.045], [-0.001, 3.647, -17.063], [-5.829, 3.673, -17.05], [-5.826, 0.571, -17.046], [-2.912, 3.672, -17.05], [-7.274, 2.121, -15.801], [-1.466, 2.12, -15.8], [-1.408, 5.216, -15.774], [-7.334, 5.215, -15.774], [-4.371, 5.208, -15.795], [-4.372, 2.124, -15.728], [-2.897, 3.72, -14.304], [-5.846, 3.72, -14.303], [-5.84, 0.521, -14.302], [-2.903, 0.522, -14.303], [-0.001, 3.617, -14.273], [-0.001, 0.631, -14.275], [-4.372, 2.117, -12.747], [-1.404, 5.206, -12.534], [-7.339, 5.206, -12.533], [-4.371, 5.228, -12.486], [-1.629, 2.096, -12.277], [-7.116, 2.095, -12.279], [0.0, 4.856, -9.897], [-4.37, 4.546, -9.854], [-2.075, 3.115, -9.773], [-6.665, 3.114, -9.774], [-4.37, 6.141, -7.689], [-6.552, 1.528, -7.637], [-2.189, 1.527, -7.637], [0.0, 0.033, -7.61], [-2.185, 3.09, -5.463], [-6.555, 3.09, -5.463], [-4.37, 4.635, -5.463], [0.0, 4.635, -5.463], [0.0, 0.0, -3.278], [-4.37, 0.0, -3.278], [-2.185, 1.545, -3.278], [-6.555, 1.545, -3.278], [-6.555, 3.09, -1.092], [-2.185, 3.09, -1.092], [0.0, 4.635, -1.092], [-4.37, 4.635, -1.092], [-4.37, 0.0, 1.092], [0.0, 0.0, 1.092], [-6.555, 1.545, 1.092], [-2.185, 1.545, 1.092], [-2.185, 3.09, 3.278], [-6.555, 3.09, 3.278], [-4.37, 4.635, 3.278], [0.0, 4.635, 3.278], [0.0, 0.0, 5.463], [-4.37, 0.0, 5.463], [-2.185, 1.545, 5.463], [-6.555, 1.545, 5.463], [-2.168, 3.084, 7.648], [-6.573, 3.084, 7.648], [-4.37, 4.609, 7.638], [-8.741, 4.649, 7.661], [-4.37, 0.022, 9.776], [-2.184, 1.529, 9.831], [-6.557, 1.53, 9.83], [-0.0, 6.149, 9.881], [-2.335, 3.145, 11.951], [-6.404, 3.143, 11.951], [-8.739, 4.541, 12.079], [-4.37, 4.926, 12.098], [-8.737, 2.512, 14.462], [-6.0, 2.202, 14.457], [-2.735, 2.202, 14.456], [-8.737, 5.437, 14.681], [-5.76, 5.37, 14.753], [-2.974, 5.37, 14.753], [-1.435, 0.77, 16.426], [-7.3, 0.77, 16.427], [-4.367, 0.824, 16.427], [-1.467, 3.857, 16.402], [-7.268, 3.856, 16.402], [-4.367, 3.773, 16.445], [-2.927, 5.406, 17.881], [-8.737, 5.383, 17.891], [-5.807, 5.406, 17.881], [-8.737, 2.325, 17.905], [-2.888, 2.29, 17.965], [-5.846, 2.29, 17.965], [-1.457, 3.872, 19.194], [-4.367, 3.851, 19.192], [-7.277, 3.872, 19.194], [-1.438, 0.736, 19.195], [-4.367, 0.753, 19.2], [-7.295, 0.736, 19.195], [-8.737, 5.39, 20.722], [-5.824, 5.394, 20.717], [-2.91, 5.394, 20.716], [-8.737, 2.309, 20.707], [-5.823, 2.302, 20.719], [-2.911, 2.302, 20.719], [-1.453, 3.846, 22.498], [-7.281, 3.846, 22.498], [-4.367, 3.845, 22.498], [-1.452, 0.76, 22.491], [-7.282, 0.76, 22.491], [-4.367, 0.756, 22.494], [-8.738, 5.395, 24.022], [-5.824, 5.395, 24.023], [-2.91, 5.395, 24.023], [-8.737, 2.3, 24.027], [-5.826, 2.299, 24.026], [-2.91, 2.299, 24.025], [-1.454, 3.848, 25.308], [-7.281, 3.849, 25.308], [-4.367, 3.847, 25.306], [-1.454, 0.756, 25.31], [-7.281, 0.755, 25.31], [-4.367, 0.757, 25.309], [-2.911, 2.302, 26.774], [-8.738, 2.302, 26.773], [-5.824, 2.302, 26.772], [-2.91, 5.392, 26.772], [-8.738, 5.392, 26.776], [-5.824, 5.392, 26.773], [-1.455, 3.847, 28.237], [-7.281, 3.847, 28.236], [-4.367, 3.848, 28.237], [-1.455, 0.757, 28.238], [-7.281, 0.757, 28.237], [-4.367, 0.756, 28.238], [-2.912, 2.302, 29.52], [-8.738, 2.303, 29.52], [-5.824, 2.302, 29.519], [-2.909, 5.391, 29.522], [-8.739, 5.391, 29.522], [-5.825, 5.392, 29.518], [-1.454, 3.843, 31.049], [-7.279, 3.848, 31.047], [-4.37, 3.848, 31.047], [-1.454, 0.76, 31.049], [-7.28, 0.756, 31.046], [-4.37, 0.756, 31.046], [-2.913, 2.302, 32.82], [-8.736, 2.303, 32.82], [-5.824, 2.303, 32.804], [-2.912, 5.391, 32.806], [-8.737, 5.391, 32.805], [-5.824, 5.392, 32.827]]}}], "notes_on_the_results": {"notes": ["the search could add or remove atoms at the chemical potentials given, as if from a reservoir, and the interface energy includes what that gained; had the two crystals been their only source, with pure elements left over, the same cells would give 0.63 J/m², or less if those elements reacted in turn"]}, "run_times": ["structure search with the learned potential PET-MAD, 2 runs (146 to 148 atoms): 674 to 904 s each on 16 vCPUs (AMD EPYC, Intel Xeon).", "r²SCAN relaxation in our DFT code, 2 runs (146 to 148 atoms): 153 to 347 s each on 16 vCPUs (AMD EPYC).", "r²SCAN single point in our DFT code (148 atoms): 679 s on 16 vCPUs (AMD EPYC).", "r²SCAN single point in our DFT code (146 atoms): 252 s on 16 vCPUs (AMD EPYC)."]}